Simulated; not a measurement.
{"formula": "Zr2O(PO4)2", "space_group": "C2/m", "property": "infrared spectrum", "method": {"name": "r²SCAN, from the harmonic vibrations at Γ and the Born charges", "program": "dft", "known_error": "In our tests of r²SCAN on 200 measured infrared and Raman lines of 41 crystals, half of the frequencies were within 1.6% and nine in ten within 7%, soft ones worst, but no intensity was compared with a measurement."}, "notes": ["By symmetry, the optical modes are 24Ag + 15Bg, seen in Raman spectra alone; and 14Au + 22Bu, seen in infrared spectra alone.", "Only a few kinds of bond are examined in naming a mode's motion, so it may also stretch others.", "The lines are at their harmonic, transverse frequencies. Stability away from Γ wasn't calculated. Intensities are areas, averaged over directions and for a mole of the formula as it's written. A relative one has the largest as 100, and is null where symmetry forbids the line. Brackets give the direction of the field that is absorbed. Only the main shares of the kinetic energy are given.", "The remaining notes are on the crystal's structure and ground state.", "The gap in r²SCAN is typically 20 to 30% too narrow, by our tests."], "caution": "Some of these results are doubtful; see the notes after them.", "structure": {"cell": {"a": 13.786, "b": 6.624, "c": 10.148, "beta": 131.63}, "sites": [["Zr", "4i", 0.0569, 0, 0.4021], ["Zr", "4i", 0.3157, 0, 0.8643], ["P", "4i", 0.1702, 0, 0.0422], ["P", "4i", 0.4072, 0, 0.6648], ["O", "4i", 0.0341, 0, 0.8576], ["O", "4i", 0.1138, 0, 0.656], ["O", "4i", 0.2673, 0, 0.5972], ["O", "4i", 0.2727, 0, 0.0243], ["O", "4i", 0.4842, 0, 0.8661], ["O", "8j", 0.0701, 0.3116, 0.3953], ["O", "8j", 0.1851, 0.1892, 0.1409]], "relaxed_in": "r²SCAN", "starting_structure": "a calculated one from the Materials Project"}, "values": {"infrared_active_lines": 36, "strongest_line_cm-1": 1019, "its_intensity_km_per_mol": 2217, "total_intensity_km_per_mol": 15359, "highest_polar_longitudinal_frequency_cm-1": 1255, "lines": [{"frequency_cm-1": 61, "symmetry": "Bg", "relative_intensity": null, "raman_active": true, "kinetic_energy": "O 60%, Zr 35%"}, {"frequency_cm-1": 68, "symmetry": "Au (∥ b)", "relative_intensity": 0, "raman_active": false, "kinetic_energy": "O 65%, Zr 34%", "motion": "turns PO₄ groups"}, {"frequency_cm-1": 95, "symmetry": "Bg", "relative_intensity": null, "raman_active": true, "kinetic_energy": "O 88%", "motion": "turns PO₄ groups"}, {"frequency_cm-1": 114, "symmetry": "Ag", "relative_intensity": null, "raman_active": true, "kinetic_energy": "O 48%, Zr 31%, P 21%", "motion": "shifts PO₄ groups"}, {"frequency_cm-1": 116, "symmetry": "Bg", "relative_intensity": null, "raman_active": true, "kinetic_energy": "Zr 48%, O 44%"}, {"frequency_cm-1": 122, "symmetry": "Bg", "relative_intensity": null, "raman_active": true, "kinetic_energy": "O 69%, Zr 18%"}, {"frequency_cm-1": 125, "symmetry": "Bu (⊥ b)", "relative_intensity": 0, "raman_active": false, "kinetic_energy": "O 47%, Zr 34%, P 19%"}, {"frequency_cm-1": 131, "symmetry": "Au (∥ b)", "relative_intensity": 0, "raman_active": false, "kinetic_energy": "O 57%, Zr 27%, P 16%"}, {"frequency_cm-1": 155, "symmetry": "Ag", "relative_intensity": null, "raman_active": true, "kinetic_energy": "O 44%, Zr 37%, P 20%", "motion": "shifts PO₄ groups"}, {"frequency_cm-1": 157, "symmetry": "Bg", "relative_intensity": null, "raman_active": true, "kinetic_energy": "O 73%, Zr 17%", "motion": "turns PO₄ groups"}, {"frequency_cm-1": 162, "symmetry": "Ag", "relative_intensity": null, "raman_active": true, "kinetic_energy": "O 47%, Zr 45%"}, {"frequency_cm-1": 173, "symmetry": "Bu (⊥ b)", "relative_intensity": 3, "raman_active": false, "kinetic_energy": "O 51%, Zr 42%"}, {"frequency_cm-1": 188, "symmetry": "Ag", "relative_intensity": null, "raman_active": true, "kinetic_energy": "Zr 54%, O 36%"}, {"frequency_cm-1": 189, "symmetry": "Bu (⊥ b)", "relative_intensity": 22, "raman_active": false, "kinetic_energy": "O 49%, Zr 42%"}, {"frequency_cm-1": 197, "symmetry": "Ag", "relative_intensity": null, "raman_active": true, "kinetic_energy": "Zr 53%, O 39%"}, {"frequency_cm-1": 199, "symmetry": "Bg", "relative_intensity": null, "raman_active": true, "kinetic_energy": "O 91%", "motion": "turns PO₄ groups"}, {"frequency_cm-1": 212, "symmetry": "Au (∥ b)", "relative_intensity": 0, "raman_active": false, "kinetic_energy": "O 94%", "motion": "turns PO₄ groups"}, {"frequency_cm-1": 217, "symmetry": "Bu (⊥ b)", "relative_intensity": 2, "raman_active": false, "kinetic_energy": "O 58%, P 26%, Zr 15%", "motion": "shifts PO₄ groups"}, {"frequency_cm-1": 221, "symmetry": "Au (∥ b)", "relative_intensity": 0, "raman_active": false, "kinetic_energy": "O 93%", "motion": "turns PO₄ groups"}, {"frequency_cm-1": 233, "symmetry": "Ag", "relative_intensity": null, "raman_active": true, "kinetic_energy": "O 64%, P 23%", "motion": "shifts PO₄ groups"}, {"frequency_cm-1": 242, "symmetry": "Au (∥ b)", "relative_intensity": 4, "raman_active": false, "kinetic_energy": "O 88%", "motion": "turns PO₄ groups"}, {"frequency_cm-1": 255, "symmetry": "Bu (⊥ b)", "relative_intensity": 2, "raman_active": false, "kinetic_energy": "O 71%, Zr 28%", "motion": "turns PO₄ groups"}, {"frequency_cm-1": 258, "symmetry": "Bg", "relative_intensity": null, "raman_active": true, "kinetic_energy": "O 95%"}, {"frequency_cm-1": 258, "symmetry": "Ag", "relative_intensity": null, "raman_active": true, "kinetic_energy": "O 79%, Zr 16%"}, {"frequency_cm-1": 267, "symmetry": "Ag", "relative_intensity": null, "raman_active": true, "kinetic_energy": "O 71%, P 19%"}, {"frequency_cm-1": 281, "symmetry": "Bu (⊥ b)", "relative_intensity": 11, "raman_active": false, "kinetic_energy": "O 67%, Zr 26%", "motion": "stretches Zr–O"}, {"frequency_cm-1": 283, "symmetry": "Au (∥ b)", "relative_intensity": 0, "raman_active": false, "kinetic_energy": "O 94%"}, {"frequency_cm-1": 292, "symmetry": "Bu (⊥ b)", "relative_intensity": 20, "raman_active": false, "kinetic_energy": "O 49%, Zr 40%", "motion": "stretches Zr–O"}, {"frequency_cm-1": 308, "symmetry": "Bu (⊥ b)", "relative_intensity": 5, "raman_active": false, "kinetic_energy": "Zr 51%, O 42%"}, {"frequency_cm-1": 311, "symmetry": "Ag", "relative_intensity": null, "raman_active": true, "kinetic_energy": "Zr 71%, O 26%"}, {"frequency_cm-1": 319, "symmetry": "Ag", "relative_intensity": null, "raman_active": true, "kinetic_energy": "Zr 51%, O 38%"}, {"frequency_cm-1": 329, "symmetry": "Bg", "relative_intensity": null, "raman_active": true, "kinetic_energy": "O 74%, Zr 24%"}, {"frequency_cm-1": 333, "symmetry": "Au (∥ b)", "relative_intensity": 4, "raman_active": false, "kinetic_energy": "O 83%, Zr 17%"}, {"frequency_cm-1": 337, "symmetry": "Au (∥ b)", "relative_intensity": 74, "raman_active": false, "kinetic_energy": "O 71%, Zr 28%"}, {"frequency_cm-1": 350, "symmetry": "Au (∥ b)", "relative_intensity": 6, "raman_active": false, "kinetic_energy": "O 93%", "motion": "bends PO₄ groups"}, {"frequency_cm-1": 356, "symmetry": "Bg", "relative_intensity": null, "raman_active": true, "kinetic_energy": "O 74%, Zr 22%", "motion": "stretches Zr–O"}, {"frequency_cm-1": 388, "symmetry": "Bg", "relative_intensity": null, "raman_active": true, "kinetic_energy": "O 96%", "motion": "bends PO₄ groups"}, {"frequency_cm-1": 397, "symmetry": "Au (∥ b)", "relative_intensity": 0, "raman_active": false, "kinetic_energy": "O 96%", "motion": "bends PO₄ groups"}, {"frequency_cm-1": 400, "symmetry": "Bg", "relative_intensity": null, "raman_active": true, "kinetic_energy": "O 100%", "motion": "bends PO₄ groups"}, {"frequency_cm-1": 406, "symmetry": "Bu (⊥ b)", "relative_intensity": 52, "raman_active": false, "kinetic_energy": "O 87%", "motion": "stretches Zr–O"}, {"frequency_cm-1": 437, "symmetry": "Ag", "relative_intensity": null, "raman_active": true, "kinetic_energy": "O 92%", "motion": "bends PO₄ groups"}, {"frequency_cm-1": 454, "symmetry": "Bu (⊥ b)", "relative_intensity": 12, "raman_active": false, "kinetic_energy": "O 97%", "motion": "bends PO₄ groups"}, {"frequency_cm-1": 469, "symmetry": "Ag", "relative_intensity": null, "raman_active": true, "kinetic_energy": "O 99%", "motion": "bends PO₄ groups"}, {"frequency_cm-1": 491, "symmetry": "Ag", "relative_intensity": null, "raman_active": true, "kinetic_energy": "O 99%", "motion": "stretches Zr–O"}, {"frequency_cm-1": 506, "symmetry": "Bu (⊥ b)", "relative_intensity": 7, "raman_active": false, "kinetic_energy": "O 98%", "motion": "stretches Zr–O"}, {"frequency_cm-1": 540, "symmetry": "Bu (⊥ b)", "relative_intensity": 4, "raman_active": false, "kinetic_energy": "O 70%, P 29%", "motion": "bends PO₄ groups"}, {"frequency_cm-1": 548, "symmetry": "Au (∥ b)", "relative_intensity": 0, "raman_active": false, "kinetic_energy": "O 54%, P 38%", "motion": "bends PO₄ groups"}, {"frequency_cm-1": 560, "symmetry": "Bg", "relative_intensity": null, "raman_active": true, "kinetic_energy": "O 61%, P 32%", "motion": "bends PO₄ groups"}, {"frequency_cm-1": 563, "symmetry": "Au (∥ b)", "relative_intensity": 0, "raman_active": false, "kinetic_energy": "O 60%, P 32%", "motion": "bends PO₄ groups"}, {"frequency_cm-1": 567, "symmetry": "Ag", "relative_intensity": null, "raman_active": true, "kinetic_energy": "O 68%, P 30%", "motion": "bends PO₄ groups"}, {"frequency_cm-1": 571, "symmetry": "Bg", "relative_intensity": null, "raman_active": true, "kinetic_energy": "O 61%, P 32%", "motion": "bends PO₄ groups"}, {"frequency_cm-1": 591, "symmetry": "Bu (⊥ b)", "relative_intensity": 27, "raman_active": false, "kinetic_energy": "O 73%, P 24%", "motion": "bends PO₄ groups"}, {"frequency_cm-1": 607, "symmetry": "Ag", "relative_intensity": null, "raman_active": true, "kinetic_energy": "O 70%, P 28%", "motion": "bends PO₄ groups"}, {"frequency_cm-1": 616, "symmetry": "Bu (⊥ b)", "relative_intensity": 15, "raman_active": false, "kinetic_energy": "O 74%, P 23%", "motion": "bends PO₄ groups"}, {"frequency_cm-1": 631, "symmetry": "Bu (⊥ b)", "relative_intensity": 16, "raman_active": false, "kinetic_energy": "O 69%, P 28%", "motion": "bends PO₄ groups"}, {"frequency_cm-1": 631, "symmetry": "Ag", "relative_intensity": null, "raman_active": true, "kinetic_energy": "O 68%, P 29%", "motion": "bends PO₄ groups"}, {"frequency_cm-1": 651, "symmetry": "Ag", "relative_intensity": null, "raman_active": true, "kinetic_energy": "O 68%, P 30%", "motion": "bends PO₄ groups"}, {"frequency_cm-1": 655, "symmetry": "Bu (⊥ b)", "relative_intensity": 11, "raman_active": false, "kinetic_energy": "O 68%, P 29%", "motion": "bends PO₄ groups"}, {"frequency_cm-1": 685, "symmetry": "Ag", "relative_intensity": null, "raman_active": true, "kinetic_energy": "O 93%", "motion": "stretches Zr–O"}, {"frequency_cm-1": 941, "symmetry": "Bu (⊥ b)", "relative_intensity": 55, "raman_active": false, "kinetic_energy": "O 65%, P 35%", "motion": "stretches P–O antisymmetrically"}, {"frequency_cm-1": 970, "symmetry": "Ag", "relative_intensity": null, "raman_active": true, "kinetic_energy": "O 66%, P 34%", "motion": "stretches P–O antisymmetrically"}, {"frequency_cm-1": 1002, "symmetry": "Bu (⊥ b)", "relative_intensity": 41, "raman_active": false, "kinetic_energy": "O 77%, P 23%", "motion": "stretches P–O"}, {"frequency_cm-1": 1005, "symmetry": "Ag", "relative_intensity": null, "raman_active": true, "kinetic_energy": "O 64%, P 36%", "motion": "stretches P–O antisymmetrically"}, {"frequency_cm-1": 1019, "symmetry": "Bg", "relative_intensity": null, "raman_active": true, "kinetic_energy": "O 58%, P 42%", "motion": "stretches P–O antisymmetrically"}, {"frequency_cm-1": 1019, "symmetry": "Au (∥ b)", "relative_intensity": 100, "raman_active": false, "kinetic_energy": "O 58%, P 42%", "motion": "stretches P–O antisymmetrically"}, {"frequency_cm-1": 1021, "symmetry": "Ag", "relative_intensity": null, "raman_active": true, "kinetic_energy": "O 74%, P 26%", "motion": "stretches P–O"}, {"frequency_cm-1": 1030, "symmetry": "Bu (⊥ b)", "relative_intensity": 7, "raman_active": false, "kinetic_energy": "O 87%", "motion": "stretches P–O"}, {"frequency_cm-1": 1036, "symmetry": "Ag", "relative_intensity": null, "raman_active": true, "kinetic_energy": "O 82%, P 17%", "motion": "stretches P–O"}, {"frequency_cm-1": 1042, "symmetry": "Bu (⊥ b)", "relative_intensity": 12, "raman_active": false, "kinetic_energy": "O 90%", "motion": "stretches P–O"}, {"frequency_cm-1": 1063, "symmetry": "Ag", "relative_intensity": null, "raman_active": true, "kinetic_energy": "O 95%", "motion": "stretches P–O"}, {"frequency_cm-1": 1100, "symmetry": "Bu (⊥ b)", "relative_intensity": 57, "raman_active": false, "kinetic_energy": "O 67%, P 33%", "motion": "stretches P–O antisymmetrically"}, {"frequency_cm-1": 1102, "symmetry": "Bg", "relative_intensity": null, "raman_active": true, "kinetic_energy": "O 57%, P 43%", "motion": "stretches P–O antisymmetrically"}, {"frequency_cm-1": 1103, "symmetry": "Au (∥ b)", "relative_intensity": 94, "raman_active": false, "kinetic_energy": "O 58%, P 42%", "motion": "stretches P–O antisymmetrically"}, {"frequency_cm-1": 1141, "symmetry": "Ag", "relative_intensity": null, "raman_active": true, "kinetic_energy": "O 72%, P 27%", "motion": "stretches P–O antisymmetrically"}, {"frequency_cm-1": 1142, "symmetry": "Bu (⊥ b)", "relative_intensity": 31, "raman_active": false, "kinetic_energy": "O 72%, P 28%", "motion": "stretches P–O antisymmetrically"}]}, "ground_state": {"method": "r²SCAN", "program": "dft", "energy_above_hull_meV_per_atom": 0, "magnetic_order": "none"}, "notes_on_the_results": {"notes": ["The second strongest line, at 1103 cm⁻¹, is 94% as strong as the strongest, so a small error could make them change places.", "The Born charges, as means over directions and each element's atoms, are 5.26 for Zr, 4.32 for P and −2.13 for O. A line's dipole needn't follow from the mean Born charges, since their principal values run from 3.53 to 5.16 for P and from −4.18 to −0.93 for O."]}, "run_times": {"this_property": ["r²SCAN DFPT Γ-point phonons, permittivity and Born charges with their ground state (26 atoms, 36 k-points, further k-points of its own for the field's response): 63 s on 16 vCPUs (AMD EPYC)."]}}